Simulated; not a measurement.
{"formula": "CsRb2AgF6", "space_group": "P2_1/c", "property": "Bader charges", "method": {"name": "r²SCAN, with Bader's analysis of the density", "program": "our DFT code", "known_error": "In our tests on over 100 crystals, our DFT code's and VASP's mean charges of an element differed by 0.01 e in the median, and by about 0.3 e at most, in perchlorates, where our DFT code's match a calculation with all the electrons."}, "notes": ["A Bader charge is not an oxidation state: in a salt it's usually smaller, and in an alloy it also counts how the atoms share the space.", "Our own script averages the atoms' charges, and gives any maximum of the density on a bond between two like atoms of a non-metal or metalloid to those atoms.", "The remaining notes are on the crystal's structure and ground state.", "r²SCAN can choose the wrong magnetic order, or give one to a crystal that really has none."], "caution": "The crystal's structure or ground state is in some doubt; see the notes after the results.", "structure": {"cell": {"a": 6.493, "b": 6.951, "c": 11.155, "beta": 124.35}, "sites": [["Cs", "2a", 0, 0, 0], ["Rb", "4e", 0.2234, 0.05, 0.7406], ["Ag", "2d", 0.5, 0, 0.5], ["F", "4e", 0.2001, 0.1628, 0.4628], ["F", "4e", 0.2629, 0.74, 0.9144], ["F", "4e", 0.4116, 0.0764, 0.2957]], "relaxed_in": "r²SCAN", "starting_structure": "a calculated one from the Alexandria database"}, "values": {"mean_charges_e": {"Cs": 0.93, "Rb": 0.91, "Ag": 1.56, "F": -0.72}, "mean_basin_volumes_Å3": {"Cs": 35.3, "Rb": 26.9, "Ag": 12.7, "F": 17.3}}, "ground_state": {"method": "r²SCAN", "program": "our DFT code", "energy_above_hull_meV_per_atom": 25, "magnetic_order": "antiferromagnetic"}, "notes_on_the_results": {"notes": ["The remaining notes are on the crystal's structure and ground state.", "Without a U, the gap in r²SCAN of a compound with moments on an open d shell can be several times too narrow."]}, "run_times": {"this_property": ["Our DFT code, r²SCAN single point with Bader charges (40 atoms, 48 k-points, spin-polarised): 76 s on 16 vCPUs (Intel Xeon)."]}}